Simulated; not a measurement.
{"material": "Aea2 Si₂CN₄(100) on Fm-3m Pd(111)", "what": "A dielectric film's permittivity, and the inverse capacitance of its ideal interface, calculated in r²SCAN+rVV10", "check_against_measurements": "The interface capacitance from this method failed its check against measurements, so it is only an ideal, abrupt interface's and shouldn't be taken for a real device's. On six measured capacitors it did worse than guessing, being about 60 m²/F too low for two of amorphous Al₂O₃, for which sapphire stood in, and from 7 too low to 9 too high for the others. The permittivities were far better than guessing, but also missed the bars that were set beforehand: the static one through a few crystals with soft modes, and the electronic one narrowly.", "cell": {"method": "Both lattices are from r²SCAN+rVV10 in VASP, and the electrode is strained to fit the film. This is the pair's smallest fit, whose faces needn't be those that would grow. The learned potential PET-MAD, with D3's dispersion, relaxed 32 placings and chose the endings and how the two lie. r²SCAN+rVV10 in our DFT code then relaxed the stack to 0.01 eV/Å, within any symmetry that it nearly had, and with the electrode's last 3 Å held where that potential left it. The DFT runs have no spin. It wasn't searched for unstable modes, and nothing tests whether the two would react.", "film": {"bulk_lattice_lengths_A": [5.447, 13.937, 4.835], "atoms": 63, "thickness_between_outer_atoms_A": 22.7, "plane_at_the_interface_before_relaxing": "1 Si and 1 N"}, "electrode": {"bulk_lattice_lengths_A": [3.897, 3.897, 3.897], "atoms": 25, "thickness_between_outer_atoms_A": 8.9, "plane_at_the_interface_before_relaxing": "5 Pd", "strain_in_the_plane": "+1.3% and +1.1%"}, "shortest_distance_across": "2.01 Å, from the electrode's Pd to the film's N"}, "definitions": "The permittivity is along the film's normal. For a film of thickness t, 1/C per area is t/(ε ε₀) plus this one interface's inverse capacitance, and a capacitor's other interface adds its own. t counts from where the film would begin if all its atoms had the density of its middle, and each Å by which that plane is moved into the film adds 11.29/ε m²/F. A negative value only means that the film acts thinner than t. The added oxide thickness is the same quantity in Å of SiO₂. The electrode's imperfect screening is included. A small part of that, the Fermi level's rise within its bands, was worked out from its levels outside the program. Here t counts from 1.03 Å above the electrode's highest atom. Our DFT code's own output counts t from the input's dielectric_boundary, midway between the two sides, and lacks that small part, so it prints another value.", "with_relaxed_ions": {"method": "r²SCAN+rVV10, on 6×4 k-points with 0.15 eV of Gaussian smearing. A charged sheet over the film draws in 3×10¹² electrons per cm², and the values come from a straight line through the potential's change in the film. The ions relax in its field, at 0 K, with the film free along its normal and in shear but clamped in its plane. Constant forces cancel those that the first relaxation left.", "program": "Our DFT code (PAW, 500 eV)", "known_error": "The permittivity was a median of 4% from measurements at room temperature, on 39 crystals, but four of the five measured above 30 came out 18 to 110% too high. The inverse capacitance failed its check, and in trials on about 40 stacks a thicker film, a tighter relaxation or an electrode's finer k-mesh moved it by up to 0.8 m²/F, but for one that then fell into another structure.", "errors_from_the_lines_bend_and_any_leak_alone": {"permittivity": 0.01, "inverse_capacitance_m2_per_F": 0.07}, "static_permittivity": 5.12, "inverse_interface_capacitance_m2_per_F": -1.9, "added_oxide_thickness_A": -0.7}, "with_frozen_ions": {"method": "r²SCAN+rVV10, on 6×4 k-points with 0.15 eV of Gaussian smearing. A charged sheet over the film draws in 3×10¹² electrons per cm², and the values come from a straight line through the potential's change in the film. The ions are frozen.", "program": "Our DFT code (PAW, 500 eV)", "known_error": "The permittivity was 5% too high on average, against 36 measured crystals. This inverse capacitance wasn't compared with measurements. A k-mesh twice as fine moved it by up to 0.3 m²/F on ten electrodes. VASP repeated it within 0.5 on five of the six stacks that had a value in both codes.", "errors_from_the_lines_bend_and_any_leak_alone": {"permittivity": 0.006, "inverse_capacitance_m2_per_F": 0.1}, "electronic_permittivity": 2.89, "inverse_interface_capacitance_m2_per_F": -4.0, "added_oxide_thickness_A": -1.4}, "bulk_crystal": {"method": "The dielectric response of the film's bulk crystal in r²SCAN+rVV10, along the film's normal, at 0 K and in a fixed cell", "program": "our DFT code", "known_error": "Against measurements, the electronic value was 5% too high on average (41 crystals). The static one was a median of 5% off (43), but up to 60% too high where a mode is soft, and over three times too high in rutile.", "pressure_at_this_lattice_GPa": -0.2, "static_permittivity": 5.17, "electronic_permittivity": 2.85}, "structure": {"about": "As relaxed above. The first 63 atoms are the film's.", "cell_in_the_plane_A": [[4.835, 0.0], [2.418, 6.968]], "symbols": "N Si N C N Si N N Si N C N Si N N Si N C N Si N N Si N C N Si N N Si N C N Si N N Si N C N Si N N Si N C N Si N N Si N C N Si N N Si N C N Si N Pd Pd Pd Pd Pd Pd Pd Pd Pd Pd Pd Pd Pd Pd Pd Pd Pd Pd Pd Pd Pd Pd Pd Pd Pd", "positions_A": "4.14 1.51 39.54; 2.64 1.16 39.07; 1.94 -0.34 39.18; 4.57 5.42 39.12; 4.70 4.24 39.07; 4.85 2.62 38.52; 1.70 2.31 38.25; 4.13 2.57 36.91; 2.46 2.95 36.80; 2.19 4.62 36.65; 7.07 5.77 36.29; 4.64 -0.04 35.95; 4.87 1.64 35.67; 1.71 2.05 35.52; 4.14 2.08 34.16; 2.45 1.78 33.98; 2.14 0.20 33.46; 2.18 -1.01 33.54; 4.57 4.76 33.62; 4.87 3.18 33.06; 1.72 2.88 32.87; 4.13 2.95 31.52; 2.46 3.36 31.38; 2.21 5.02 31.15; 4.66 -0.79 30.82; 4.63 0.37 30.48; 4.88 2.04 30.25; 1.71 2.44 30.12; 4.14 2.52 28.77; 2.46 2.21 28.58; 2.15 0.64 28.01; 2.19 -0.56 28.12; 4.57 5.21 28.23; 4.87 3.63 27.67; 1.72 3.32 27.48; 4.13 3.40 26.13; 2.46 3.80 25.99; 2.21 5.47 25.76; 4.65 -0.34 25.42; 4.63 0.82 25.09; 4.88 2.49 24.86; 1.71 2.88 24.73; 4.14 2.97 23.38; 2.45 2.66 23.19; 2.15 1.09 22.62; 2.18 -0.11 22.71; 4.55 5.66 22.81; 4.87 4.07 22.27; 1.72 3.78 22.10; 4.13 3.83 20.73; 2.46 4.24 20.60; 2.21 5.91 20.35; 4.64 0.09 19.99; 4.59 1.24 19.62; 4.87 2.92 19.45; 1.71 3.29 19.37; 4.13 3.46 17.97; 2.44 3.17 17.80; 2.11 1.57 17.18; 2.19 0.40 17.55; 4.63 6.20 17.85; 4.89 4.69 16.98; 1.71 4.35 16.86; 1.13 2.86 6.00; 1.93 1.46 8.23; 5.17 4.24 10.43; 1.14 2.83 12.66; 4.37 2.83 14.90; 3.54 4.25 6.00; 4.35 2.85 8.23; 2.75 5.64 10.44; 3.54 4.22 12.64; 1.95 4.25 14.86; 1.13 0.07 6.00; 4.35 5.64 8.23; 5.15 1.45 10.43; 1.16 0.05 12.66; 4.37 0.05 14.84; 5.96 5.64 6.00; 1.93 4.25 8.23; 2.74 0.06 10.43; 5.97 5.63 12.62; 4.34 5.57 14.90; 3.54 1.46 6.00; 4.35 0.07 8.23; 2.73 2.84 10.44; 3.55 1.45 12.65; 1.95 1.44 14.93"}, "run_times": ["structure search with the learned potential PET-MAD and D3 (88 atoms): 311 s on 16 vCPUs (AMD EPYC).", "r²SCAN+rVV10 relaxation of the stack in our DFT code (88 atoms): 505 s on 16 vCPUs (AMD EPYC).", "r²SCAN+rVV10 gating of the stack with frozen ions in our DFT code (88 atoms): 394 s on 16 vCPUs (AMD EPYC).", "r²SCAN+rVV10 gating of the stack with relaxed ions in our DFT code (88 atoms): 930 s on 32 vCPUs (AMD EPYC).", "r²SCAN+rVV10 dielectric response of the bulk crystal in our DFT code (14 atoms): 118 s on 16 vCPUs (AMD EPYC)."]}